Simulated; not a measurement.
{"title": "SnH₄(g) → SnH₃* + H*, at neighbouring atoms of two dimers in one row (bare Si and bare Si) on Si(001)-2×1", "sort": "dissociative adsorption", "process": "epitaxy on Si from the vapour, or its doping, pretreatment or contamination", "equation": "SnH₄(g) → SnH₃* + H*", "surface": "Si(001)-2×1: rows of dimers, eight to a cell. It is clean. The site is neighbouring atoms of two dimers in one row (Si and Si), which are bare. In the equation, * marks a group on the surface.", "molecules": ["stannane"], "series": [{"series": "dissociative adsorption, as the reaction changes (crystal: Si; face: (001)-2×1; cover of the other sites: none; at neighbouring atoms of two dimers in one row (bare Si and bare Si))", "what_changes": "the reaction", "here": "SnH₄(g) → SnH₃* + H*"}, {"series": "dissociative adsorption, as the site changes (reaction: SnH₄(g) → SnH₃* + H*; crystal: Si; face: (001)-2×1; cover of the other sites: none)", "what_changes": "the site", "here": "at neighbouring atoms of two dimers in one row (bare Si and bare Si)"}, {"series": "dissociative adsorption, as the crystal changes (reaction: SnH₄(g) → SnH₃* + H*; face: (001)-2×1; cover of the other sites: none; site: neighbouring atoms of two dimers in one row)", "what_changes": "the crystal", "here": "Si, at neighbouring atoms of two dimers in one row (bare Si and bare Si)"}, {"series": "dissociative adsorption, as the cover of the other sites changes (reaction: SnH₄(g) → SnH₃* + H*; crystal: Si; face: (001)-2×1; at neighbouring atoms of two dimers in one row (bare Si and bare Si))", "what_changes": "the cover of the other sites", "here": "none"}, {"series": "dissociative adsorption, as the site's atoms change (reaction: SnH₄(g) → SnH₃* + H*; crystal: Si; face: (001)-2×1; cover of the other sites: none; site: neighbouring atoms of two dimers in one row)", "what_changes": "the site's atoms", "here": "at neighbouring atoms of two dimers in one row (bare Si and bare Si)"}], "method": {"slab": "The slab has 7 atomic layers, and was built at the bulk's r²SCAN+rVV10 lattice constants. Its lowest two layers are held, as is the underside's ending of H. The top's reconstruction and cover were chosen, and weren't tested against others. For this record DFT relaxed all but the 64 held atoms of the slab's 144 (Si₁₁₂H₃₂), in a periodic cell of 15.37 by 15.37 Å at 90° (2.36 nm²) that is 25 Å high.", "dft": "Plane-wave PAW DFT in our DFT code, with a cutoff of 510 eV (around which the plane waves fade out), the single k-point (0.25, 0.25), Gaussian smearing of 0.02 eV and a dipole correction. Each gas is one molecule in a box, at the same cutoff. Structures were converged on r²SCAN+rVV10's own forces, to 0.03 eV/Å unless a doubt says otherwise, by our optimiser, in which a learned potential only chooses the next point. Each energy is then a single point with a search for lower electronic states, magnetic ones included. The values in HSE06-D3(BJ), rev-vdW-DF2 and RPBE are such single points on r²SCAN+rVV10's structures, and not those methods' own minima or saddles. RPBE has no dispersion term, so can put a state that dispersion binds, as it does a large adsorbed molecule, far too high.", "search": "Paths were searched with the potential PET-MAD (PET-MAD-S 1.6, learned from r²SCAN without spin), with D3(BJ) added. From 2 choices of reacting atoms it relaxed 104 poses with the bonds half made, tried to climb from 12 of them to saddles, and drove the bonds from 10 other starts, and found 4 paths, repeats included. One of the lowest paths was then tried in DFT. Each saddle has a negative curvature in DFT, and was followed down on both sides. A lower path, or another reaction altogether, may exist. Any barrier between the gas and the path's start wasn't searched for in DFT.", "zero_point_terms": "They are harmonic, from the vibrations of 12 atoms at and around the reacting bonds, with all the others held. Each is for r²SCAN+rVV10's own states, and needn't suit a method whose value is between others.", "warnings": "The optimiser's points go through the program's interface for dynamics, which can warn of a trajectory's energy whenever the search jumps to an unrelated structure. A real change of electronic state at a given structure shows against its single point, and is then listed as a doubt."}, "known_errors": ["This sort of step missed our check against measurements. Against 3 measured activation energies of hydrides' and HCl's sticking on Si(001) and Ge(001), with zero-point terms added and the lowest of our mechanisms for each, r²SCAN+rVV10 was off by 0.33 eV on average (98% of their mean size), and too low in each. On the same structures the error was 0.26 eV (77%) in HSE06-D3(BJ), 0.21 eV (62%) in rev-vdW-DF2, 0.19 eV (57%) in RPBE. An apparent activation energy of sticking is only a rough measure of the saddle's energy from the gas.", "In 94 random steps of this kind, a second search with two to four times the tries found a path more than 0.1 eV lower, or one with no barrier, in 6, where barriers averaged 1.0 eV. Six slower ones hadn't ended, and neither search can find a mechanism that wasn't among its routes.", "On our structures, mostly of non-metals, VASP's single points repeated 133 of r²SCAN+rVV10's barriers to 0.008 eV on average (1% of their mean size), and 159 reaction energies to 0.012 eV (1%). A finer k-mesh moved such values by under 0.01 eV on average (under 1%), and by 0.17 eV at most.", "Energies are electronic ones, extrapolated to no smearing, with no zero-point, thermal or entropy terms and no spin–orbit coupling. They hold for this slab and coverage, and the slab's size wasn't varied for this case."], "doubts": ["Some of these results are doubtful; see the notes after them."], "reacting_bonds": {"site_and_mechanism": "SnH₃ goes to a surface Si atom and H to the other", "bonds_to_form": ["Sn145–Si11", "H146–Si15"], "bonds_to_break": ["Sn145–H146"]}, "outcome": "One saddle was found on the path.", "values": [{"quantity": "barrier", "definition": "The energy of the saddle less that of the path's start.", "eV": {"r²SCAN+rVV10": 0.11, "HSE06-D3(BJ)": 0.14, "rev-vdW-DF2": 0.09, "RPBE": 0.06}, "agreement": "The slab's 3 methods with dispersion span 0.05 eV, or 45% of r²SCAN+rVV10's value.", "zero_point_term_to_add_eV": {"r²SCAN+rVV10": -0.02}}, {"quantity": "saddle's energy from the gas", "definition": "The energy of the saddle less that of the reactants apart. It's negative where the saddle lies below the gas's level.", "eV": {"r²SCAN+rVV10": -0.59, "HSE06-D3(BJ)": -0.68, "rev-vdW-DF2": -0.52, "RPBE": -0.06}, "agreement": "The slab's 3 methods with dispersion agree on the sign, and span 0.16 eV, or 27% of r²SCAN+rVV10's value. RPBE, without dispersion, has the same sign as r²SCAN+rVV10.", "zero_point_term_to_add_eV": {"r²SCAN+rVV10": 0.02}}, {"quantity": "reverse barrier", "definition": "The energy of the saddle less that of the path's end.", "eV": {"r²SCAN+rVV10": 1.88, "HSE06-D3(BJ)": 1.82, "rev-vdW-DF2": 1.52, "RPBE": 1.57}, "agreement": "The slab's 3 methods with dispersion span 0.36 eV, or 19% of r²SCAN+rVV10's value.", "zero_point_term_to_add_eV": {"r²SCAN+rVV10": -0.06}}, {"quantity": "adsorption energy", "definition": "The energy of the path's start less that of the reactants apart. It's negative where the gas binds, before it reacts. Only places near the reacting sites were searched.", "eV": {"r²SCAN+rVV10": -0.7, "HSE06-D3(BJ)": -0.82, "rev-vdW-DF2": -0.62, "RPBE": -0.12}, "agreement": "The slab's 3 methods with dispersion agree on the sign, and span 0.20 eV, or 29% of r²SCAN+rVV10's value. RPBE, without dispersion, has the same sign as r²SCAN+rVV10.", "zero_point_term_to_add_eV": {"r²SCAN+rVV10": 0.03}}, {"quantity": "reaction energy", "definition": "The energy of the path's end less that of the reactants apart. It's negative where the step releases energy. The product is the minimum in which this path ends, relaxed again from a start with unpaired spins, and may not be the lowest.", "eV": {"r²SCAN+rVV10": -2.47, "HSE06-D3(BJ)": -2.5, "rev-vdW-DF2": -2.05, "RPBE": -1.63}, "agreement": "The slab's 3 methods with dispersion agree on the sign, and span 0.45 eV, or 18% of r²SCAN+rVV10's value. RPBE, without dispersion, has the same sign as r²SCAN+rVV10.", "zero_point_term_to_add_eV": {"r²SCAN+rVV10": 0.07}}], "rate_constants": {"about": "log₁₀ of rates in s⁻¹ over one saddle at one site, by harmonic transition-state theory. Each takes its method's energies, and r²SCAN+rVV10's quantum vibrations of the atoms that the zero-point terms cover, with those under 50 cm⁻¹ raised to that. The spread is that of the methods with dispersion. It isn't the whole error, since tunnelling, other paths, anharmonic motion and the other atoms' entropy are left out. None is given where a barrier is too low for the theory, or from a molecule that the method binds by under 3kT. They haven't been checked against measurements, and aren't rates of growth or etching.", "tables": [{"of": "From the gas over the saddle. It's for a free site and an ideal gas at 1 Torr, and holds while adsorbed molecules mostly desorb again. None is given where they would mostly fill the site.", "rates": [{"celsius": 1000, "log10_per_second": {"r²SCAN+rVV10": null, "HSE06-D3(BJ)": null, "rev-vdW-DF2": 4.3, "RPBE": 2.4}}]}, {"of": "From the path's start over the saddle. The molecule can desorb instead, so this doesn't rank gases by how readily they react.", "rates": [{"celsius": 400, "log10_per_second": {"r²SCAN+rVV10": 11.3, "HSE06-D3(BJ)": 11.1, "rev-vdW-DF2": 11.4, "RPBE": null}, "spread_in_decades": 0.3}, {"celsius": 600, "log10_per_second": {"r²SCAN+rVV10": 11.5, "HSE06-D3(BJ)": 11.3, "rev-vdW-DF2": 11.6, "RPBE": null}, "spread_in_decades": 0.3}, {"celsius": 800, "log10_per_second": {"r²SCAN+rVV10": 11.6, "HSE06-D3(BJ)": 11.4, "rev-vdW-DF2": 11.6, "RPBE": null}, "spread_in_decades": 0.2}, {"celsius": 1000, "log10_per_second": {"r²SCAN+rVV10": 11.6, "HSE06-D3(BJ)": 11.5, "rev-vdW-DF2": 11.7, "RPBE": null}, "spread_in_decades": 0.2}]}, {"of": "Backwards from the path's end over the saddle.", "rates": [{"celsius": 400, "log10_per_second": {"r²SCAN+rVV10": -1.3, "HSE06-D3(BJ)": -0.9, "rev-vdW-DF2": 1.3, "RPBE": 1.0}, "spread_in_decades": 2.6}, {"celsius": 600, "log10_per_second": {"r²SCAN+rVV10": 1.8, "HSE06-D3(BJ)": 2.2, "rev-vdW-DF2": 3.9, "RPBE": 3.6}, "spread_in_decades": 2.1}, {"celsius": 800, "log10_per_second": {"r²SCAN+rVV10": 3.8, "HSE06-D3(BJ)": 4.1, "rev-vdW-DF2": 5.5, "RPBE": 5.3}, "spread_in_decades": 1.7}, {"celsius": 1000, "log10_per_second": {"r²SCAN+rVV10": 5.2, "HSE06-D3(BJ)": 5.4, "rev-vdW-DF2": 6.6, "RPBE": 6.4}, "spread_in_decades": 1.4}]}]}, "notes": ["HSE06-D3(BJ)'s values are less sure, since the program warned of the surface before the step, the path's start, the saddle and the path's end (dispersion reference change)."], "states": {"about": "All of these are r²SCAN+rVV10's, unless a key names another method. An atom's number is its place in the cell, and a bonded neighbour is any atom within about 1.3 times the sum of the covalent radii, which at a saddle can be a mere contact. Energies count from the surface before the step, with any arriving gas far away. An imaginary wavenumber is from DFT's curvature along a direction that the optimiser's model gave, so its size is a lower limit. Stiff vibrations are the harmonic ones above 1300 cm⁻¹, of the atoms around the reacting bonds alone. Bader's charges are left out where their basins were doubtful, and on a slab with covalent bonds between like atoms, where their signs can mislead. Löwdin's are on another scale, and are too positive by the electrons that their orbitals miss, as their mean shows. Atoms' moments are Hirshfeld's. A slab's gap and edges are those of the whole thin slab at its k-points, surface states and underside included, so they aren't the material's own. Those points omit Γ, so they can overstate even the slab's gap, and serve only to compare states. Where a molecule has no bound empty level, its LUMO is a state of its box. The dipole is the whole cell's, and is positive where its positive end is on top.", "in_order": [{"state": "the surface before the step", "is": "a minimum", "bonded_neighbours_Å": {"Si11": "Si12 2.34, Si23 2.39, Si27 2.39", "Si15": "Si27 2.33, Si31 2.33, Si16 2.34"}, "loewdin_charges_e": {"Si11": -0.12, "Si15": 0.24, "mean of all atoms": 0.04}, "gap_eV": {"r²SCAN+rVV10": 0.58, "HSE06-D3(BJ)": 0.96}, "band_edges_from_the_vacuum_eV": {"r²SCAN+rVV10": {"highest_filled": -5.34, "lowest_empty": -4.76}, "HSE06-D3(BJ)": {"highest_filled": -5.51, "lowest_empty": -4.55}}, "dipole_e_Å": -0.33}, {"state": "the arriving gas", "is": "a molecule of SnH₄", "lengths_Å": {"Sn145–H146": 1.7}, "stiff_vibrations_per_cm": [1944, 1950, 1950, 1950], "bonded_neighbours_Å": {"Sn145": "H146 1.70, H148 1.70, H149 1.71, H147 1.71", "H146": "Sn145 1.70"}, "loewdin_charges_e": {"Sn145": 0.6, "H146": -0.1, "mean of all atoms": 0.04}, "homo_lumo_gap_eV": {"r²SCAN+rVV10": 7.91, "HSE06-D3(BJ)": 8.1}}, {"state": "the path's start", "is": "a minimum", "energy_eV": -0.7, "lengths_Å": {"Sn145–Si11": 4.22, "H146–Si15": 1.7, "Sn145–H146": 1.82}, "stiff_vibrations_per_cm": [1663, 1949, 1977, 1991], "bonded_neighbours_Å": {"Si11": "Si12 2.34, Si23 2.38, Si27 2.39", "Si15": "H146 1.70, Si27 2.36, Si31 2.36, Si16 2.42", "Sn145": "H149 1.69, H148 1.70, H147 1.70, H146 1.82", "H146": "Si15 1.70, Sn145 1.82"}, "loewdin_charges_e": {"Si11": -0.19, "Si15": 0.21, "Sn145": 0.77, "H146": -0.11, "mean of all atoms": 0.04}, "gap_eV": {"r²SCAN+rVV10": 0.6, "HSE06-D3(BJ)": 0.98}, "dipole_e_Å": 0.16}, {"state": "the saddle", "is": "a saddle", "energy_eV": -0.59, "lengths_Å": {"Sn145–Si11": 3.39, "H146–Si15": 1.67, "Sn145–H146": 1.91}, "angles_deg": {"H146–Sn145–Si11": 73, "Sn145–H146–Si15": 156}, "imaginary_wavenumber_per_cm": 52, "stiff_vibrations_per_cm": [1519, 1905, 1915, 1956], "bonded_neighbours_Å": {"Si11": "Si12 2.35, Si27 2.36, Si23 2.39", "Si15": "H146 1.67, Si27 2.34, Si31 2.37, Si16 2.43", "Sn145": "H147 1.70, H149 1.70, H148 1.72, H146 1.91", "H146": "Si15 1.67, Sn145 1.91"}, "loewdin_charges_e": {"Si11": -0.17, "Si15": 0.21, "Sn145": 0.71, "H146": -0.12, "mean of all atoms": 0.04}, "gap_eV": {"r²SCAN+rVV10": 0.58, "HSE06-D3(BJ)": 0.95}, "dipole_e_Å": 0.02}, {"state": "the path's end", "is": "a minimum", "energy_eV": -2.47, "lengths_Å": {"Sn145–Si11": 2.57, "H146–Si15": 1.49, "Sn145–H146": 4.1}, "stiff_vibrations_per_cm": [1865, 1910, 1924, 2160], "bonded_neighbours_Å": {"Si11": "Si23 2.36, Si27 2.36, Si12 2.40, Sn145 2.57", "Si15": "H146 1.49, Si27 2.36, Si31 2.36, Si16 2.40", "Sn145": "H148 1.71, H147 1.71, H149 1.72, Si11 2.57", "H146": "Si15 1.49"}, "loewdin_charges_e": {"Si11": -0.02, "Si15": 0.16, "Sn145": 0.49, "H146": -0.04, "mean of all atoms": 0.04}, "moments_muB": {"cell": 0.0, "Si16": -0.56, "Si12": 0.56}, "gap_eV": {"r²SCAN+rVV10": 0.59, "HSE06-D3(BJ)": 0.95}, "dipole_e_Å": -0.19}]}, "structures": {"about": "Positions in Å of the reacting groups and the atoms that hold them, with the vacuum along +z. The slab is periodic in its plane, so two bonded atoms may be printed a cell apart. The minima and saddles are r²SCAN+rVV10's.", "the path's start": "Si11 8.32 7.71 15.23; Si12 10.55 7.70 14.52; Si15 8.60 11.53 14.73; Si16 10.95 11.52 15.32; Si23 7.79 5.88 13.81; Si27 7.82 9.53 13.76; Si31 7.81 13.54 13.79; Sn145 6.62 10.95 17.34; H146 8.02 11.54 16.32; H147 7.42 10.25 18.67; H148 5.86 12.43 17.67; H149 5.75 9.87 16.37", "the saddle": "Si11 8.32 7.81 15.16; Si12 10.58 7.72 14.52; Si15 8.56 11.47 14.78; Si16 10.93 11.50 15.33; Si23 7.77 5.89 13.84; Si27 7.83 9.55 13.64; Si31 7.79 13.51 13.85; Sn145 6.87 9.89 17.40; H146 7.92 10.98 16.24; H147 7.72 8.95 18.54; H148 6.35 11.34 18.15; H149 5.56 9.18 16.57", "the path's end": "Si11 8.41 7.69 14.99; Si12 10.80 7.66 14.92; Si15 8.36 11.54 14.98; Si16 10.76 11.53 14.94; Si23 7.79 5.80 13.73; Si27 7.79 9.61 13.76; Si31 7.80 13.51 13.81; Sn145 7.17 7.57 17.24; H146 7.85 11.52 16.38; H147 7.43 6.04 17.97; H148 7.61 8.81 18.32; H149 5.50 7.71 16.87"}, "notes_on_the_results": {"doubts": ["A further relaxation, which began with an unpaired electron on each lone dangling bond, lowered the path's end by 0.18 eV in r²SCAN+rVV10, and the values use that form. The way to it wasn't calculated, and any other state with two such bonds may be too high by about as much.", "One of the potential's lowest adsorbed complexes reacted as DFT relaxed it, by this step or another, so there may be a way with no barrier, or a deeper well before the saddle."]}, "run_times": ["relaxations with the learned potential PET-MAD and D3(BJ) (144 atoms): 34 s on 8 vCPUs (AMD EPYC).", "r²SCAN+rVV10 relaxation in our DFT code, with the learned potential PET-MAD choosing the steps, 7 runs (144 to 151 atoms): 44 to 295 s each on 16 vCPUs (AMD EPYC, Intel Xeon).", "r²SCAN+rVV10 single point in our DFT code, with a search for lower electronic states, 9 runs (144 to 149 atoms): 110 to 701 s each on 16 vCPUs (AMD EPYC, Intel Xeon).", "search for the step's paths with the learned potential PET-MAD and D3(BJ) (149 atoms): 4,204 s on 16 vCPUs (AMD EPYC).", "r²SCAN+rVV10 relaxation of a molecule in our DFT code, with the learned potential PET-MAD choosing the steps (5 atoms): 16 s on 8 vCPUs (AMD EPYC).", "r²SCAN+rVV10 single point of a molecule in our DFT code, with a search for lower electronic states (5 atoms): 17 s on 8 vCPUs (AMD EPYC).", "r²SCAN+rVV10 search for saddles and their ends in our DFT code, with the learned potential PET-MAD choosing the steps (149 atoms): 509 s on 16 vCPUs (AMD EPYC).", "rev-vdW-DF2 single point of a molecule in our DFT code, with a search for lower electronic states (5 atoms): 12 s on 8 vCPUs (AMD EPYC).", "RPBE single point of a molecule in our DFT code, with a search for lower electronic states (5 atoms): 8 s on 8 vCPUs (AMD EPYC).", "HSE06-D3(BJ) single point of a molecule in our DFT code, with a search for lower electronic states (5 atoms): 15 s on 8 vCPUs (AMD EPYC).", "rev-vdW-DF2 single point in our DFT code, with a search for lower electronic states (144 atoms): 54 s on 16 vCPUs (AMD EPYC).", "RPBE single point in our DFT code, with a search for lower electronic states (144 atoms): 43 s on 16 vCPUs (AMD EPYC).", "HSE06-D3(BJ) single point in our DFT code, with a search for lower electronic states (144 atoms): 22 s on one H200.", "rev-vdW-DF2 single points on 3 structures in our DFT code, with a search for lower electronic states (149 atoms): 431 s on 16 vCPUs (AMD EPYC).", "RPBE single points on 3 structures in our DFT code, with a search for lower electronic states (149 atoms): 381 s on 16 vCPUs (Intel Xeon).", "HSE06-D3(BJ) single points on 3 structures in our DFT code, with a search for lower electronic states (149 atoms): 7,791 s on 16 vCPUs (Intel Xeon).", "r²SCAN+rVV10 force constants by finite differences in our DFT code, 4 runs (144 to 149 atoms): 349 to 4,669 s each on 16 vCPUs (AMD EPYC, Intel Xeon).", "r²SCAN+rVV10 force constants by finite differences in our DFT code (5 atoms): 55 s on 8 vCPUs (AMD EPYC)."]}